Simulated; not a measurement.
{"formula": "LaBiO2Se", "space_group": "P2_1/m", "property": "lattice thermal conductivity", "of": {"temperature_K": 600}, "method": {"name": "the phonons' Boltzmann equation with three-phonon, four-phonon and isotope scattering, and wave-like tunnelling between branches, on forces from r²SCAN", "program": "The DFT code, phono3py 4.13 and FourPhonon 1.3, with our own scripts for the force constants", "known_error": "In our test of r²SCAN near 300 K on 7 crystals with such strongly damped phonons, it was typically a factor of 1.4 from the measured value, and mostly too low."}, "notes": ["The crystal is taken as perfectly ordered, and any mixing of its elements on one kind of site, as in a solid solution, would usually lower the conductivity, and greatly if their masses differ widely.", "The conductivity is a mean over directions, for the perfect lattice as it is at 0 K, whether or not that survives to this temperature.", "The force constants were fitted to the forces in 142 randomly displaced supercells, with Born charges found by perturbation theory with r²SCAN.", "The strongest bonds set the cubic forces' share, which says little of a loosely held atom.", "The carriers' medians are weighted by the heat that each mode carries, and that of the free path needn't be the product of the other two. These medians follow whichever modes still carry the heat, so more scattering can raise them.", "The carriers' speed along a direction is only its part that way, and the figures that name no direction are of the mean.", "Branches are counted from the lowest at each wavevector.", "The phonons' mesh has 945 wavevectors, and a listed mode's share of the heat is that of all its equivalent wavevectors together. The modes nearest Γ also stand for the longer waves that the mesh misses, so their shares, and those of the lowest frequencies, depend on the mesh. The four-phonon rates are sampled at random, so the lifetime and share of a mode that is scattered mostly that way can be far off.", "Tunnelling between branches is in the conductivity, and is left out of the shares of the heat and of the medians.", "Wavevectors q are in the reciprocal axes of the conventional cell.", "The vibrations are calculated without spin–orbit coupling, which can shift them with such heavy atoms.", "The remaining notes are on the crystal's structure and ground state.", "Without spin–orbit coupling, the gap in r²SCAN of a compound of Pb, Bi or Po can be far wider than the real one, as it is in PbTe and Bi₂Te₃.", "With spin–orbit coupling a gap in r²SCAN is usually too narrow, so it needn't be nearer the real one than the gap without."], "caution": "Some of these results are doubtful; see the notes after them.", "values": {"conductivity_W_per_m_K": 1.6, "conductivity_by_axis_W_per_m_K": {"a": 0.85, "b": 2.1, "c": 1.8}, "principal_conductivities_W_per_m_K": [0.82, 1.8, 2.1], "isotopically_pure_conductivity_W_per_m_K": 1.6, "conductivity_in_100_nm_grains_W_per_m_K": 1.4, "conductivity_by_axis_within_one_100_nm_grain_W_per_m_K": {"a": 0.76, "b": 1.9, "c": 1.4}, "frequency_below_which_heat_is_carried_in_100_nm_grains_cm-1": {"50%": 50, "90%": 332}, "percent_of_heat_by_the_lowest_three_branches_in_100_nm_grains": 59, "lattice_thermal_diffusivity_mm2_per_s": 0.83, "isochoric_heat_capacity_MJ_per_m3_K": 1.9, "heat_carriers": {"median_free_path_nm": 8.1, "median_speed_km_per_s": 2.1, "median_lifetime_ps": 3.8, "percent_of_heat_capacity_that_carries_half_the_heat": 1.7}, "heat_carriers_along_the_best_direction": {"median_speed_km_per_s": 1.6, "median_lifetime_ps": 2.4, "percent_of_heat_capacity_that_carries_half_the_heat": 2.4}, "heat_carriers_along_the_worst_direction": {"median_speed_km_per_s": 1.5, "median_lifetime_ps": 4.8, "percent_of_heat_capacity_that_carries_half_the_heat": 0.42}, "frequency_below_which_heat_is_carried_cm-1": {"50%": 42, "90%": 316}, "percent_of_heat_by_frequency_cm-1": {"0 to 50": 57, "50 to 100": 20, "100 to 150": 7, "150 to 200": 2, "200 to 250": 0, "250 to 300": 3, "300 to 350": 4, "350 to 400": 2, "over 400": 4}, "percent_of_heat_by_branch": {"1": 30, "2": 23, "3": 13, "4": 2, "5": 3, "6": 2, "7 to 30": 27}, "modes_that_carry_the_most_heat": [{"branch": 1, "at": "q = (1/9, 0, 0)", "equivalent_wavevectors": 2, "frequency_cm-1": 1, "speed_km_per_s": 4.9, "lifetime_ps": 44, "percent_of_heat": 6.4}, {"branch": 2, "at": "q = (0, 1/15, 1/7)", "equivalent_wavevectors": 4, "frequency_cm-1": 20, "speed_km_per_s": 2.4, "lifetime_ps": 24, "percent_of_heat": 1.5}, {"branch": 2, "at": "q = (1/9, 1/15, 0)", "equivalent_wavevectors": 4, "frequency_cm-1": 18, "speed_km_per_s": 2.3, "lifetime_ps": 24, "percent_of_heat": 1.4}, {"branch": 3, "at": "q = (0, 1/15, 0)", "equivalent_wavevectors": 2, "frequency_cm-1": 23, "speed_km_per_s": 4.1, "lifetime_ps": 13, "percent_of_heat": 1.3}, {"branch": 3, "at": "q = (0, 0, 1/7)", "equivalent_wavevectors": 2, "frequency_cm-1": 27, "speed_km_per_s": 4.3, "lifetime_ps": 9.9, "percent_of_heat": 1.3}, {"branch": 2, "at": "q = (0, 0, 1/7)", "equivalent_wavevectors": 2, "frequency_cm-1": 15, "speed_km_per_s": 2.3, "lifetime_ps": 33, "percent_of_heat": 1.2}, {"branch": 2, "at": "q = (0, 1/15, 0)", "equivalent_wavevectors": 2, "frequency_cm-1": 12, "speed_km_per_s": 2.3, "lifetime_ps": 38, "percent_of_heat": 1.2}, {"branch": 2, "at": "q = (1/9, 1/15, −1/7)", "equivalent_wavevectors": 4, "frequency_cm-1": 19, "speed_km_per_s": 2.2, "lifetime_ps": 17, "percent_of_heat": 0.9}], "heat_capacity_weighted_anharmonic_linewidth_percent_of_frequency": 7.4, "cubic_forces_at_classical_thermal_displacements_percent_of_harmonic": 23, "four_phonon_percent_of_heat_carrying_phonons_scattering": 15, "tunnelling_percent_of_conductivity": 21}, "structure": {"cell": {"a": 6.844, "b": 4.105, "c": 7.88, "beta": 106.61}, "sites": [["La", "2e", 0.1889, 0.25, 0.4151], ["Bi", "2e", 0.1869, 0.25, 0.9308], ["O", "2e", 0.0071, 0.25, 0.6341], ["O", "2e", 0.9786, 0.25, 0.1107], ["Se", "2e", 0.5573, 0.25, 0.753]], "relaxed_in": "r²SCAN", "starting_structure": "a calculated one from the Alexandria database"}, "ground_state": {"method": "r²SCAN", "program": "dft", "energy_above_hull_meV_per_atom": 48, "magnetic_order": "none"}, "notes_on_the_results": {"notes": ["The direction of the lowest principal value lies 6° from the normal to b and c.", "The conductivity would be 17% higher without four-phonon scattering, and 5% lower in the relaxation-time approximation.", "Our own correction for the longest sound waves, which phono3py's mesh samples poorly, gives 8% of the conductivity.", "The grains' walls are taken to scatter every phonon. The conductivity in grains includes 0.33 W/(m K) of tunnelling, which was calculated again with the walls' scattering added to the modes' widths. The values by axis within one grain include tunnelling.", "Tunnelling isn't calculated again for the mean values without four-phonon scattering and with one isotope of each element, but is held at 0.33 W/(m K).", "By the fitted force constants, the lowest optical mode at Γ is 61 cm⁻¹, moving the atoms mostly along b, with 53% of its kinetic energy on Bi and 39% on Se; and the lowest mode of the waves that double the cell, at q = (1/2, 0, 0), is 10 cm⁻¹, moving the atoms mostly along b, with 39% of its kinetic energy on Bi, 32% on La and 20% on Se. Under 40 cm⁻¹ the fit can be off by tens of cm⁻¹, and can hide a weak instability. A mode can be low because its atoms are heavy, so these shares needn't show which atom is held most loosely.", "At 600 K its phonons are strongly damped. Heat then also shifts their frequencies, which is left out, and can change the value by a third or more.", "In its harmonic spectrum, by frozen waves, a mode at Γ or on the zone's boundary is too soft, beside the calculation's noise, to be sure of its frequency or that it's real.", "The remaining notes are on the crystal's structure and ground state.", "The crystal lies 48 meV per atom above another structure of this formula, one from our own calculations in space group Cmcm."]}, "run_times": {"this_property": ["Drawing of randomly displaced supercells: 1 s on 4 vCPUs (AMD EPYC).", "r²SCAN single point, 108 runs: from 12 s (30 atoms, 4 k-points) to 35 s (50 atoms, 4 k-points) on 4 vCPUs (AMD EPYC), summing to 44 min.", "r²SCAN single point, 38 runs: from 8 s (40 atoms, 2×2×2 k-mesh) to 20 s (50 atoms, 2×2×2 k-mesh) on 16 vCPUs (AMD EPYC), summing to 8.6 min.", "r²SCAN DFPT permittivity and Born charges with their ground state (10 atoms, 72 k-points, further k-points of its own for the field's response): 33 s on 16 vCPUs (AMD EPYC).", "phono3py and FourPhonon, phonon Boltzmann transport with three-phonon scattering and randomly sampled four-phonon processes, after a fit of force constants to given forces (10 atoms, 945 three-phonon q-points): 5.7 min on 16 vCPUs (AMD EPYC).", "Together these used 6.9 vCPU-hours."]}}